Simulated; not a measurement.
{"formula": "SmMg2H7", "space_group": "P4_12_12", "property": "refractive index and optical absorption", "method": {"name": "r²SCAN by independent particles, moved to HSE06's gap, without excitons, local fields, phonons or spin–orbit coupling", "program": "our DFT code"}, "notes": ["The 4f electrons of Sm are held in the core, so every transition from or to them is missing, and the real crystal can absorb light below these onsets.", "The onsets share the error of HSE06's gap. In our tests on six semiconductors with 4f electrons in the core, HSE06's gap was narrower than the measured one, mostly an edge of absorption, by 0.35 eV on average and by up to 0.6.", "Coordinates of k are in the reciprocal axes of the conventional cell.", "The remaining notes are on the crystal's structure and ground state.", "Sm is calculated as trivalent, with its 4f electrons held in the core, so their moment and levels are left out. Its PAW file is pslibrary's, regenerated with an added f projector that was set by agreement with VASP.", "Sm's empty 4f level may really lie below the conduction band, and narrow the gap.", "The gap in r²SCAN is usually too narrow, unless a real 4f level lies inside it."], "values": {"refractive_index_at_long_wavelengths": 2.32, "electronic_permittivity": 5.39, "refractive_index_at_589_nm": 2.45, "refractive_index_at_589_nm_by_polarisation": {"across c": 2.44, "along c": 2.48}, "birefringence_at_long_wavelengths": 0.028, "birefringence_at_589_nm": 0.033, "abbe_number": 13, "onset_of_direct_absorption_at_1_per_μm_eV": 3.6, "onset_above_band_gap_eV": 0.33, "onset_of_direct_absorption_at_10_per_μm_eV": 3.74, "direct_absorption_at_589_nm_per_μm": 0, "efficiency_of_an_ideal_solar_cell_0.5_μm_thick_by_direct_absorption_percent": 0.8}, "structure": {"cell": {"a": 6.198, "c": 9.351}, "sites": [["Sm", "4a", 0.2275, 0.2275, 0], ["Mg", "8b", 0.0302, 0.738, 0.9006], ["H", "4a", 0.7462, 0.7462, 0], ["H", "8b", 0.0261, 0.9615, 0.3777], ["H", "8b", 0.065, 0.4233, 0.824], ["H", "8b", 0.1586, 0.6909, 0.5041]], "relaxed_in": "r²SCAN", "starting_structure": "a calculated one from the Materials Project"}, "ground_state": {"method": "r²SCAN", "program": "our DFT code", "energy_above_hull_meV_per_atom": 33, "magnetic_order_without_4f_moments": "none"}, "notes_on_the_results": {"notes": ["Every transition is moved up by 0.44 eV, which makes the least direct gap 3.56 eV, as in HSE06. The band gap in HSE06 is 3.27 eV, and without phonons nothing is absorbed between the two.", "The transition across r²SCAN's least direct gap, at a point near k = (0.32, 0.32, 0.27), is weak: its Kane energy 2|p|²/m is 0.09 eV, as a mean over polarisations (0.08 across c and 0.11 along c). The first transition at that point whose mean Kane energy is 1 eV or more lies 0.36 eV higher.", "The polarisations' onsets lie close together: their spread, from where one reaches 1 per μm to where all do, is 0.01 eV.", "Up to 11 eV, the mean ε₂, smoothed, has a peak of 8.7 at 5.3 eV."], "on_the_method": {"known_error": "We have no test with 4f electrons held in the core, and in our tests on 54 other crystals with direct gaps over 1.2 eV, it missed the refractive index measured below the gap by 3% on average."}}, "run_times": {"this_property": ["Our DFT code, HSE06 single point with band energies (40 atoms, 32 k-points, bands at 2 k-points): 2.0 min on 16 vCPUs (AMD EPYC).", "Our DFT code, r²SCAN single point with independent-particle optics, 2 runs (40 atoms, 75 k-points): 32 s (1 k-point for the optics, 75 empty bands) and 6.8 min (112 empty bands) on 4 vCPUs (AMD EPYC).", "Together these used 61 vCPU-minutes."]}}